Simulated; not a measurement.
{"step": "Ni(CH3N(CH2)CH2CH(CH3)O)* → Ni* + CH3N(CH2)CH2CH(CH3)O*", "face": "Ni(111)", "about": "Part of a network of reactions for the thermal atomic layer deposition of Ni on itself. The slab was cut from the crystal at rev-vdW-DF2's lattice (a = 3.497 Å), and is 6.1 Å thick, with its lowest 50% of atoms held. It's a magnet in rev-vdW-DF2, with up to 0.7 μB on an atom, and the learned potentials that proposed its structures take no spin. In rev-vdW-DF2's tests of this slab with Cl, CO and an adatom, a finer k-mesh than the energies' moved an energy of adsorption by up to 0.01 eV (0.8%), a wider cell (where the site was the same) by 0.007 eV (0.4%), and more held layers by 0.01 eV (0.6%), where the percentages are of those energies' mean size. r²SCAN+rVV10 makes the clean slab a stronger magnet than rev-vdW-DF2 does (0.81 μB an atom against 0.65), and can stand apart on it: counted from CH₄ and H₂, it puts a C atom 0.48 eV higher, against at most 0.13 on the pure metals without spin.", "method": "Plane-wave PAW DFT in our DFT code. rev-vdW-DF2 made the structures and vibrations, from starts that learned potentials proposed, and r²SCAN+rVV10, optB88-vdW and RPBE are single points on those structures. optB88-vdW is close kin to rev-vdW-DF2, so their agreement shows little, and RPBE has no dispersion, so it binds large fragments too weakly. A star marks what is adsorbed. Each fragment is alone in its cell on a clean face, where a film that grows is crowded and rough. Energies are electronic, with no zero-point energy unless they say so. The slab is Ni64, with its lowest 32 atoms held, in a cell of 0.85 nm² by 25 Å, with a dipole correction. Its k-mesh is 2×2 shifted for structures and 3×3 shifted for energies, which are extrapolated from a Gaussian smearing of 0.2 eV. Each energy had a search for lower electronic states. rev-vdW-DF2's also tested for a magnet, and the other methods have spin only where it found one. Wavenumbers are with the slab held still, so by the reduced mass the stretch of a bond to one of its atoms is too low, by up to about half where that atom is much the lighter. Reactants and products are each at their lowest found, and apart, from runs that aren't among those timed here. Atoms count as bonded within 1.22 times the sum of their covalent radii plus 0.1 Å, and hollows of different stacking aren't told apart.", "search": "The learned potential PET-MAD began 32 scans, and refined the lowest, which it also tried at 24 other places. Another learned potential climbed from 32 copies of the lowest tops. DFT tried 2 of the lowest paths, and a lower one may exist. Moves between sites and conformers are taken to be faster than the step. One calculator jumped between all these structures, which is the likely cause of any warning on its trajectory's energy.", "known_errors": ["Against 15 barriers of small molecules on Ru, Rh, Ir and NiAl, derived from measurements (three are those of functionals that match molecular beams, one of them RPBE), the mean absolute error was 0.41 eV (46% of the mean size) in rev-vdW-DF2, 0.50 (55%) in r²SCAN+rVV10, 0.35 (39%) in optB88-vdW and 0.16 (18%) in RPBE. On average rev-vdW-DF2 put the 7 from the gas 0.56 eV (77%) too low, the 5 splittings on the surface 0.29 eV (31%) too low and the 3 recombinations 0.28 eV (22%) too high. In rev-vdW-DF2, 29 differences between them of over 0.2 eV (0.87 on average) were 58% off, and 86% had the right sign. So rev-vdW-DF2 missed our pass mark (0.2 eV and 25%, with differences under 50% off and 85% right in sign). RPBE met it. Trends between faces are barely tested. No measured case had a halogen, a precursor or a large ligand, or was on Mo or a silicide.", "In all 26 whole reactions that were checked against tabulated enthalpies (of metal halides, carbonyls and RuO₄), all four methods put the way from the gaseous precursor to the film too far uphill, by a mean 1.6 to 1.9 eV a molecule (47% to 57% of the mean size). Their spread doesn't show this error, and how it's shared among the steps is unknown.", "A random 162 steps were searched again on PET-MAD alone, about three times as hard and from another seed. In rev-vdW-DF2 its top was over 0.1 eV lower (about 14% of a typical barrier) in 24, and that much higher in 11. Only 10 of the lower ones were converged saddles that lead to the products, and those were at most 0.5 eV lower.", "As a test of the program alone, VASP made r²SCAN+rVV10 single points on the same structures for 1099 steps of smaller fragments without spin. Its barriers differed from our DFT code's by a mean 0.004 eV (0.6% of their mean size), and by at most 0.03."], "outcome": "The top is a saddle that was converged on DFT's forces, with a negative curvature along its mode. DFT relaxations from its two sides gave the structures before and after it. Those could stop at 0.05 eV/Å, so either may be a shelf and no true minimum. It's the highest point of a path of several stages, not all of which DFT followed.", "top_above_the_reactants_eV": {"rev-vdW-DF2": 0.71, "r²SCAN+rVV10": 0.56, "optB88-vdW": 0.71, "RPBE": 1.07, "range": "0.51 eV, 67% of their mean size (0.15 eV without RPBE)"}, "reaction_energy_eV": {"rev-vdW-DF2": 0.32, "r²SCAN+rVV10": 0.25, "optB88-vdW": 0.33, "RPBE": 0.61, "range": "0.36 eV, 95% of their mean size (0.08 eV without RPBE)", "signs": "agree"}, "rates": {"about": "By transition-state theory, at kT/h over the highest in free energy of the top and the two sides, with no tunnelling, diffusion or count of equivalent paths. Where two fragments meet, a constant is per site, and is to be multiplied by both coverages. The adsorbate's atoms vibrate harmonically on a rigid slab, with imaginary modes and those under 50 cm⁻¹ raised to that, which understates the entropy of what is loosely bound.", "°C": [200, 300, 400], "forward": {"rev-vdW-DF2_zero_point_change_to_the_top_eV": -0.03, "rev-vdW-DF2_prefactor_over_the_top_at_300_°C_per_s": "7.8e+11", "log10_rate_constant_per_s": {"rev-vdW-DF2": [4.7, 6.0, 6.8], "r²SCAN+rVV10": [6.3, 7.2, 7.9], "optB88-vdW": [4.7, 5.9, 6.8], "RPBE": [0.8, 2.8, 4.1], "range": [5.5, 4.4, 3.8], "range_without_RPBE": [1.6, 1.3, 1.1]}}, "backward": {"rev-vdW-DF2_zero_point_change_to_the_top_eV": -0.01, "rev-vdW-DF2_prefactor_over_the_top_at_300_°C_per_s": "1.9e+12", "log10_rate_constant_per_s": {"rev-vdW-DF2": [8.4, 9.0, 9.5], "r²SCAN+rVV10": [9.1, 9.7, 10.1], "optB88-vdW": [8.4, 9.1, 9.5], "RPBE": [7.5, 8.4, 8.9], "range": [1.6, 1.3, 1.2], "range_without_RPBE": [0.7, 0.7, 0.6]}}}, "in_rev-vdW-DF2": {"apart": {"Ni(CH3N(CH2)CH2CH(CH3)O)*": "Ni to 3 Ni; O to 3 Ni", "Ni*": "Ni to 3 Ni", "CH3N(CH2)CH2CH(CH3)O*": "C to 1 Ni; N to 1 Ni; O to 3 Ni"}, "along_the_path": {"before": {"eV_against_the_top_on_the_structures_mesh": -0.33, "parting_Ni1–C2_Å": 1.91, "bonded": "Ni to 3 Ni; N to 1 Ni; O to 3 Ni"}, "top": {"eV_against_the_top_on_the_structures_mesh": 0.0, "parting_Ni1–C2_Å": 2.46, "bonded": "Ni to 3 Ni; C to 1 Ni; N to 1 Ni; O to 3 Ni"}, "after": {"eV_against_the_top_on_the_structures_mesh": -0.23, "parting_Ni1–C2_Å": 3.56, "bonded": "Ni to 3 Ni; C to 1 Ni; N to 1 Ni; O to 3 Ni"}}, "at_the_top": {"bonds_to_the_slab_Å": {"Ni1–Ni(s)": [2.23, 2.26, 2.44], "C2–Ni(s)": [1.98], "N5–Ni(s)": [2.07], "O19–Ni(s)": [1.94, 1.96, 1.98]}, "own_bonds_Å": {"C2–N5": 1.5, "N5–C6": 1.49, "N5–C10": 1.49, "C10–C13": 1.52, "C13–C15": 1.52, "C13–O19": 1.43}, "bader_charge_e": -0.62, "bader_charges_e": {"Ni1": 0.09, "C2": 0.06, "N5": -0.9, "C6": 0.28, "C10": 0.29, "C13": 0.5, "C15": 0.02, "O19": -1.06}, "work_function_eV": {"clean": 5.33, "with_it": 3.55}, "d_band_centre_of_the_bonded_atoms_when_clean_eV": -1.46, "moment_of_the_cell_μB": {"clean": 41.45, "with_it": 41.71}, "largest_move_of_a_slab_atom_Å": 0.27, "wavenumbers_cm-1": "58i 68 94 103 131 177 205 208 220 225 252 301 304 328 359 414 463 504 521 545 592 750 849 898 910 966 991 1040 1079 1089 1115 1119 1160 1225 1263 1289 1308 1349 1362 1374 1393 1407 1421 1426 1430 1441 2745 2869 2875 2892 2936 2951 2956 2966 3003 3008 3017", "structure_Å": "Ni1 0.00 0.00 1.75; C2 0.22 -2.41 2.17; H3 0.77 -1.68 2.81; H4 -0.78 -2.57 2.61; N5 0.97 -3.71 2.21; C6 0.12 -4.76 2.83; H7 -0.84 -4.82 2.30; H8 -0.07 -4.52 3.90; H9 0.62 -5.74 2.75; C10 2.23 -3.69 3.01; H11 1.96 -3.57 4.08; H12 2.70 -4.68 2.88; C13 3.27 -2.63 2.68; H14 2.88 -1.61 2.89; C15 4.54 -2.86 3.50; H16 4.33 -2.82 4.58; H17 5.28 -2.09 3.25; H18 4.97 -3.84 3.25; O19 3.60 -2.67 1.29; Ni(s) 1.26 0.23 -0.08; Ni(s) -1.35 0.21 -0.04; Ni(s) -0.05 -1.93 0.27; Ni(s) 1.15 -4.08 0.19; Ni(s) 3.68 -4.17 0.04; Ni(s) 2.41 -1.89 -0.03; Ni(s) 4.95 -1.91 0.06"}}, "run_times": ["a search for a fragment's poses with the learned potential PET-MAD (83 atoms): 731 s on 16 vCPUs (AMD EPYC).", "a search for a step's saddles with the learned potential PET-MAD (83 atoms): 2,890 s on 16 vCPUs (Intel Xeon).", "rev-vdW-DF2 search for a saddle and its ends in our DFT code, with the learned potential PET-MAD choosing the steps (83 atoms): 18,129 s on 16 vCPUs (Intel Xeon).", "rev-vdW-DF2 relaxation of a slab in our DFT code (64 atoms): 78 s on 16 vCPUs (AMD EPYC).", "rev-vdW-DF2 single point on a slab in our DFT code, with a search for lower electronic states, 3 runs (64 to 83 atoms): 123 to 341 s each on 16 vCPUs (AMD EPYC, Intel Xeon).", "r²SCAN+rVV10 single point on a slab in our DFT code, with a search for lower electronic states, 2 runs (64 to 83 atoms): 859 to 1,267 s each on 16 vCPUs (AMD EPYC, Intel Xeon).", "optB88-vdW single point on a slab in our DFT code, with a search for lower electronic states, 2 runs (64 to 83 atoms): 212 to 463 s each on 16 vCPUs (AMD EPYC, Intel Xeon).", "RPBE single point on a slab in our DFT code, with a search for lower electronic states, 2 runs (64 to 83 atoms): 187 to 558 s each on 16 vCPUs (Intel Xeon).", "searches for saddles and their ends with a learned potential, and not DFT (83 atoms): 22 s on one shared H100.", "rev-vdW-DF2 force constants of an adsorbate by finite differences in our DFT code, 4 runs (83 atoms): 671 to 2,286 s each on 16 vCPUs (AMD EPYC, Intel Xeon)."]}